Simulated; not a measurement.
{"formula": "MnSbSe4", "space_group": "C2/m", "property": "Mössbauer parameters", "of": {"nucleus": "121Sb"}, "method": {"name": "r²SCAN+rVV10", "program": "dft", "known_error": "In our tests its isomer shifts missed 16 measured ones by 0.5 mm/s on average, and its quadrupole couplings missed 83 measured ones of various elements, three of them Sb's, by 10% in the median."}, "notes": ["The parameters are for atoms at rest. Velocities are for the γ ray of 37.13 keV. The coupling is eQVzz, for the ground level's tabulated quadrupole moment Q of −543 mb (Stone, IAEA, INDC(NDS)-0833, 2021).", "The hyperfine field rests on the calculated magnetic order, leaves out its orbital and dipolar parts, and isn't given as a value. At Sb in Pd₂MnSb it was 15% too large (Phys. Rev. C 13, OSTI 7362589).", "The isomer shift is against InSb, from the density at the nucleus by a straight line that is fitted to the measured shifts of 16 sites. In our tests that line put InSb itself at +0.47 mm/s, and not at zero. How well it ranks similar crystals hasn't been tested.", "Spin–orbit coupling is left out, which can move the gradients at and beside Sb. In our tests it moved some heavy elements' by next to nothing, and Bi's in Bi₂Se₃ by over half.", "The gradients are those of the magnetic state, whose order, uneven filling of the orbitals or slight distortion can give a site a gradient or an asymmetry that the structure's symmetry forbids.", "The remaining notes are on the crystal's structure and ground state.", "Without a U, r²SCAN+rVV10 can turn an insulating sulfide or selenide with moments into a metal, as r²SCAN did GaV₄S₈ in our tests, though most such metals had no gap in HSE06 either.", "r²SCAN+rVV10 can give a metal moments that are too large, or that the real one lacks, and can choose the wrong order."], "caution": "The crystal's structure or ground state is in some doubt; see the notes after the results.", "values": {"sites": {"Sb": {"isomer_shift_mm_per_s": -3.12, "quadrupole_coupling_mm_per_s": -0.84, "Vzz_1e21_V_per_m2": 1.91, "asymmetry": 0.03, "Vzz_axis": "at 81° to its shortest bond (to Se)", "contact_hyperfine_field_T": null}}}, "structure": {"cell": {"a": 12.089, "b": 3.7, "c": 6.517, "beta": 99.99}, "sites": [["Mn", "2a", 0, 0, 0], ["Sb", "2d", 0, 0.5, 0.5], ["Se", "4i", 0.129, 0, 0.3413], ["Se", "4i", 0.3804, 0, 0.1043]], "relaxed_in": "r²SCAN+rVV10", "starting_structure": "a calculated one from the Alexandria database"}, "ground_state": {"method": "r²SCAN+rVV10", "program": "dft", "energy_above_hull_meV_per_atom": 39, "magnetic_order": "antiferromagnetic", "kind_of_order_is_decided_in_this_method": false}, "notes_on_the_results": {"notes": ["At Sb the calculation gives a contact hyperfine field of size 162.6 T.", "By Löwdin's projections, Sb's valence shell holds 1.71 s and 2.54 p electrons, of which the p orbital along the axis of Vzz holds 0.83 electrons, and the two across it 0.85 each on average. These counts move charge from anions to cations, so they compare only between sites with like neighbours, and to about 0.03 electron. In our tests an imbalance of under 0.2 electron followed the gradient poorly. In a few test crystals an s electron was worth about −19 mm/s of shift, and a p electron +1.", "The remaining notes are on the crystal's structure and ground state.", "The magnetic order is undecided, since the lowest states are too close to rank with confidence."]}, "run_times": {"this_property": ["r²SCAN+rVV10 single point with electric field gradients, 2 runs (12 atoms, spin-polarised): 38 s (324 k-points) and 62 s (704 k-points) on 16 vCPUs (AMD EPYC).", "r²SCAN+rVV10 single point (12 atoms, 320 k-points, spin-polarised): 56 s on 16 vCPUs (AMD EPYC).", "Together these used 42 vCPU-minutes."]}}